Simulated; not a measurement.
{"reaction": "SeCl(NH2) → SeCl + NH2", "what": "Loss of NH2 from amidochloroselenium as a radical, in the gas", "ligands": {"NH2": "amido"}, "about": "Each species is calculated as one uncharged molecule in vacuum, in its lowest form found, whatever its form in a real solid, liquid or vapour. Molecules are chosen to fill series, and some have never been made.", "series": ["Loss of NH2 from MCl(NH2) as a radical, in the gas", "Loss of X from SeClX as a radical, in the gas", "Loss of NH2 from Se(NH2)Z as a radical, in the gas"], "method": {"program": "The DFT code, in Gaussian basis sets, with all electrons and scalar relativity (X2C).", "structures": "Shapes, conformers and spins were searched with the learned potential OrbMol-v2. The lowest few of each spin were then relaxed in PBE0-D3(BJ), which also gave the harmonic vibrations. That used x2c-TZVPPall on C and H, and the energies' basis on other atoms.", "energies": "Single points on those structures, each with a search for lower electronic states, in x2c-TZVPPall (quadruple zeta from K on) with added diffuse functions, and with no counterpoise correction. Open shells are unrestricted, and so is a singlet where that lowers it. Each species has the spin that is lowest in ωB97M-V, which is the main method. ωB97M(2) is a double hybrid.", "CCSD(T)": "On restricted Hartree–Fock orbitals, in x2c-TZVPPall, plus MP2's change on going to x2c-QZVPPall with added diffuse functions. Hf to Hg instead have cc-pwCVTZ-PP and cc-pwCVQZ-PP, with core potentials. The valence is correlated, with any shells just under it, and the rest is frozen. It isn't extrapolated to a complete basis.", "thermal_terms": "An ideal gas at 1 bar, of rigid rotors with PBE0-D3(BJ)'s unscaled harmonic vibrations. The entropy of modes under about 100 cm⁻¹ is damped by Grimme's formula. Only one conformer counts, so entropies and free energies of floppy molecules are rough. All the methods share these terms, and the spin–orbit shift.", "charges_and_bond_orders": "Intrinsic charges and spin populations come from the DFT code's own form of intrinsic atomic orbitals, and bond orders are Wiberg–Mayer indices in similar orbitals.", "spin_orbit_coupling": "Only degenerate radicals' first-order lowering is counted, from their PBE0 orbitals, or for a free atom from the DFT code's built-in PBE atom."}, "check_against_measurements": "This reaction counts as unchecked, as the check had too few cases like it. On 36 measured main-group bond enthalpies (nearly all to H, halogens or alkyls, and none of them to Ga or In), ωB97M-V is off by a mean of 10 kJ/mol (3.1%), and passes the marks that were set beforehand.", "check_of_the_search": "Of 139 random reactions that were searched again, with 2.5 times the effort and other random starts, 0 of 263 species and 2 of 32 saddles came out over 4 kJ/mol lower. The largest fall in a barrier was 41 kJ/mol (13%). The reaction enthalpies moved by a mean of 0.1 kJ/mol (0.04%). That leaves out 1 whose repeat hadn't ended.", "products_less_reactants": {"enthalpy_at_298_K_kJ_per_mol": {"ωB97M-V": 257.4, "PBE0-D3(BJ)": 258.3, "r²SCAN-D4": 249.3, "ωB97M(2)": 264.8, "CCSD(T)": 253.8}, "agreement": "The 5 values agree on its sign. They span 15 kJ/mol, or 6% of ωB97M-V's.", "its_parts_kJ_per_mol": {"ωB97M-V electronic energy": 282.5, "spin–orbit shift": -10.5, "PBE0-D3(BJ) zero-point energy": -20.2, "heating to 298 K": 5.6}, "PBE0-D3(BJ)_entropy_at_298_K_J_per_mol_K": 145, "ωB97M-V_Gibbs_energy_at_1_bar_kJ_per_mol": {"298 K": 214, "500 K": 185, "700 K": 156}, "D3(BJ)_dispersion's_part_of_PBE0's_value_kJ_per_mol": 4.9}, "the_broken_bond_in_PBE0-D3(BJ)": {"ligand": "NH2", "distances_Å": {"Se–N": 1.783}, "bond_order": 1.09, "relaxed_force_constant_N_per_m": 337, "ligand's_intrinsic_charge_e": -0.14, "ligand's_Bader_charge_e": -0.31, "electronic_energy_to_part_the_unrelaxed_fragments_kJ_per_mol": 294, "their_relaxation_afterwards_kJ_per_mol": {"the rest": -6, "the ligand": -6}}, "ceilings_on_the_rate": {"method": "A rough ceiling, as no path was searched: the equilibrium constant, times the rate at which the two products would rejoin if every collision of hard spheres 5 Å across did so, and at most kT/h. A barrier to rejoining, a change of spin or the need to line up makes the real rate lower, perhaps by powers of ten. It's the forward rate alone, in the high-pressure limit, so a small molecule at a reactor's pressure can be far slower, and a surface far faster. The rates aren't checked against measurements, and an error of 10 kJ/mol changes one 8-fold at 300 °C. The methods share their entropies, whose error can be tenfold too, and isn't in the spread.", "200 °C": {"log10_of_the_rate_per_s": {"ωB97M-V": -10.8, "PBE0-D3(BJ)": -10.9, "r²SCAN-D4": -9.9, "ωB97M(2)": -11.6, "CCSD(T)": -10.4}, "spread_across_methods_in_powers_of_ten": 1.7, "in_ωB97M-V": {"set_by": "the products' parting", "ΔH_kJ_per_mol": 258, "log10_of_the_prefactor_of_exp(−ΔH/RT)_per_s": 17.6}}, "300 °C": {"log10_of_the_rate_per_s": {"ωB97M-V": -5.9, "PBE0-D3(BJ)": -6.0, "r²SCAN-D4": -5.2, "ωB97M(2)": -6.6, "CCSD(T)": -5.6}, "spread_across_methods_in_powers_of_ten": 1.4, "in_ωB97M-V": {"set_by": "the products' parting", "ΔH_kJ_per_mol": 258, "log10_of_the_prefactor_of_exp(−ΔH/RT)_per_s": 17.6}}, "400 °C": {"log10_of_the_rate_per_s": {"ωB97M-V": -2.5, "PBE0-D3(BJ)": -2.5, "r²SCAN-D4": -1.8, "ωB97M(2)": -3.0, "CCSD(T)": -2.2}, "spread_across_methods_in_powers_of_ten": 1.2, "in_ωB97M-V": {"set_by": "the products' parting", "ΔH_kJ_per_mol": 257, "log10_of_the_prefactor_of_exp(−ΔH/RT)_per_s": 17.5}}}, "species": [{"species": "SeCl(NH2)", "name": "amidochloroselenium", "formula": "H2ClNSe", "spin": "singlet", "starts_relaxed": {"by the learned potential": 24, "by DFT, until clearly higher": 3}, "in_PBE0-D3(BJ)": {"bonds_to_the_centre": [{"ligand": "Cl", "count": 1, "distances_Å": {"Se–Cl": 2.202}, "bond_order": 0.83, "relaxed_force_constant_N_per_m": 206, "ligand's_intrinsic_charge_e": -0.29}, {"ligand": "NH2", "count": 1, "distances_Å": {"Se–N": 1.783}, "bond_order": 1.09, "relaxed_force_constant_N_per_m": 337, "ligand's_intrinsic_charge_e": -0.14}], "angles_degrees": {"Cl–Se–N": [105]}, "centre's_charge_e": {"intrinsic": 0.44, "Bader": 0.72}, "dipole_moment_D": 2.15, "highest_filled_level_eV": -6.73, "orbital_gap_eV": 4.92, "zero_point_energy_kJ_per_mol": 73.3, "entropy_at_298_K_J_per_mol_K": 295, "strongest_harmonic_infrared_bands_[cm⁻¹,km/mol]": [[380, 64], [472, 22], [566, 206], [3558, 20], [3672, 44]], "atoms_Å": "Se 0.000 0.000 0.000; Cl -0.141 1.205 -1.837; N 0.628 -1.582 -0.531; H 1.576 -1.577 -0.877; H 0.005 -2.121 -1.113"}}, {"species": "SeCl", "name": "selenium monochloride", "formula": "ClSe", "spin": "doublet", "⟨S²⟩_in_ωB97M-V": 0.753, "starts_relaxed": {"by the learned potential": 8, "by DFT, until clearly higher": 1}, "in_PBE0-D3(BJ)": {"bonds_to_the_centre": [{"ligand": "Cl", "count": 1, "distances_Å": {"Se–Cl": 2.117}, "bond_order": 1.16, "relaxed_force_constant_N_per_m": 298, "ligand's_intrinsic_charge_e": -0.13}], "centre's_charge_e": {"intrinsic": 0.13, "Bader": 0.3}, "centre's_intrinsic_spin_population": 0.89, "dipole_moment_D": 0.67, "highest_filled_level_eV": -6.81, "orbital_gap_eV": 2.36, "zero_point_energy_kJ_per_mol": 2.7, "entropy_at_298_K_J_per_mol_K": 245, "strongest_harmonic_infrared_bands_[cm⁻¹,km/mol]": [[455, 21]], "atoms_Å": "Se 0.000 0.000 0.000; Cl -0.009 -1.930 0.871"}}, {"species": "NH2", "name": "aminyl radical", "formula": "H2N", "smiles": "[NH2]", "spin": "doublet", "⟨S²⟩_in_ωB97M-V": 0.753}], "run_times": ["search over shapes, conformers and spins, with the learned potential OrbMol-v2, 3 runs (2 to 5 atoms): 10 to 24 s each on 4 vCPUs (AMD EPYC).", "PBE0-D3(BJ) relaxations and vibrations, in the DFT code, 3 runs (2 to 5 atoms): 11 to 121 s each on 4 vCPUs (AMD EPYC).", "single points in four functionals, with PBE0's charges and bond orders, in the DFT code, 3 runs (2 to 5 atoms): 13 to 54 s each on 4 vCPUs (AMD EPYC).", "CCSD(T) in a triple-zeta basis, and MP2 in a quadruple-zeta one, in the DFT code (5 atoms): 15 s on 8 vCPUs (AMD EPYC).", "CCSD(T) in a triple-zeta basis, and MP2 in a quadruple-zeta one, in the DFT code, 2 runs (2 to 3 atoms): 6 to 16 s each on 4 vCPUs (AMD EPYC).", "PBE0-D3(BJ) single points of the two unrelaxed fragments, in the DFT code (2 atoms): 10 s on 4 vCPUs (AMD EPYC)."]}